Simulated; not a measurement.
{"formula": "RaSrMgP2", "space_group": "Cmc2_1", "property": "relaxed structure and formation energy", "method": {"name": "r²SCAN+rVV10", "program": "dft", "known_error": "On compounds with a large volume per atom in our tests, it missed measured formation enthalpies by 0.06 eV per atom and volumes by 1.7% on average."}, "notes": ["A learned potential took the relaxation's first steps, and DFT finished it. No distortion of lower symmetry was looked for, except any that an order of spins or orbitals brings, so the crystal may be unstable against one.", "The values with spin–orbit coupling rest on a further run, with no atom moved. All the others leave it out.", "The hull is built from a list of measured and predicted phases of these elements, in the same method. Most of those were relaxed by a learned potential and then loosely by DFT, which in a few left the potential's cell as it was.", "A label such as P1 counts that element's sites, in the structure's order.", "Our list of phases has no other structure of this formula, so none was compared.", "Nearly all the compounds of Ra from which the hull is built are copies of like elements' compounds, so a missing competing phase is likelier than usual.", "Radium has no stable isotope, so this crystal is radioactive.", "The gap in r²SCAN+rVV10 is typically 20 to 30% too narrow, by our tests."], "values": {"formation_energy_eV_per_atom": -1.187, "energy_above_hull_meV_per_atom": 0, "cohesive_energy_eV_per_atom": 3.69, "band_gap_eV": 1.27, "gap_is_direct": false, "least_direct_gap_eV": 1.45, "density_g_per_cm3": 4.55, "volume_Å3_per_atom": 29.2, "magnetic_order": "none", "formation_energy_with_spin_orbit_eV_per_atom": -1.189, "band_gap_with_spin_orbit_eV": 1.27, "least_direct_gap_with_spin_orbit_eV": 1.45, "dimensions_of_bonding": 3, "is_polar": true, "nearest_neighbours_Å": {"Mg–P": 2.61, "Sr–P": 2.99, "Ra–P": 3.26}, "neighbours": {"Ra": "5 P (1 at 3.26, 2 at 3.35 and 2 at 3.44 Å) [distorted RaP₅ square pyramid]", "Sr": "5 P (1 at 2.99, 2 at 3.08 and 2 at 3.16 Å) [SrP₅ square pyramid; 1 more P at 3.77 Å]", "Mg": "4 P (2 at 2.61, 1 at 2.73 and 1 at 2.74 Å) [MgP₄ tetrahedron, angles 99 to 118°]", "P1": "2 Mg at 2.61 Å (118° apart), 1 Sr at 2.99 Å and 3 Ra (1 at 3.26 and 2 at 3.35 Å)", "P2": "2 Mg at 2.73 and 2.74 Å (127° apart), 4 Sr (2 at 3.08 and 2 at 3.16 Å) and 2 Ra at 3.44 Å"}, "shortest_distances_of_other_pairs_Å": {"Sr–Mg": 3.29, "Ra–Sr": 3.78, "Ra–Mg": 3.83, "Sr–Sr": 3.89}, "lowest_mixture_of_other_formulas": [{"formula": "Sr2MgP2", "space_group": "Cmc2_1", "share_of_atoms": 0.5, "formation_energy_eV_per_atom": -1.24, "structure_is_from": "OQMD"}, {"formula": "Ra3P2", "space_group": "I-42d", "share_of_atoms": 0.25, "formation_energy_eV_per_atom": -1.078, "structure_is_by_analogy": true}, {"formula": "RaMg2P2", "space_group": "I4/mmm", "share_of_atoms": 0.25, "formation_energy_eV_per_atom": -1.077, "structure_is_by_analogy": true}], "energy_above_that_mixture_meV_per_atom": -29}, "structure": {"cell": {"a": 4.465, "b": 17.548, "c": 7.454}, "sites": [["Ra", "4a", 0, 0.2022, 0], ["Sr", "4a", 0, 0.0314, 0.3086], ["Mg", "4a", 0, 0.4101, 0.1555], ["P", "4a", 0, 0.1589, 0.5748], ["P", "4a", 0, 0.4466, 0.5122]], "relaxed_in": "r²SCAN+rVV10", "before_relaxation": {"source": "a guess, made by putting other elements into another crystal's structure, with its cell estimated from like compounds, by learned potentials and a fit to DFT's volumes", "space_group": "Cmc2_1", "cell": {"a": 4.517, "b": 17.55, "c": 7.639}, "sites": [["Ra", "4a", 0, 0.204, 0], ["Sr", "4a", 0, 0.0337, 0.3159], ["Mg", "4a", 0, 0.4116, 0.1668], ["P", "4a", 0, 0.1555, 0.5907], ["P", "4a", 0, 0.4489, 0.5164]]}}, "notes_on_the_results": {"notes": ["Through its 5 P, Ra shares edges with 2 Ra, 2 Sr and 3 Mg, and corners with 4 Ra (Ra–P–Ra 90°), 7 Sr and 4 Mg. Through its 5 P, Sr shares edges with 2 Ra, 4 Sr and 4 Mg, and corners with 7 Ra, 4 Sr (Sr–P–Sr 143°) and 2 Mg. Through its 4 P, Mg shares edges with 3 Ra and 4 Sr, and corners with 4 Ra, 2 Sr and 4 Mg (Mg–P–Mg 118 to 127°).", "The formation energy is relative to bcc Ra, fcc Sr (ferromagnetic in r²SCAN+rVV10, unlike the real metal; the moments lower that metal by about 8 meV per Sr atom), hcp Mg and black P (measured enthalpies usually start from red P or else from white P, which lies higher).", "The relaxed crystal is itself among the listed phases, one built by analogy with a form of BaSrMgP₂.", "No moments survive from a start with parallel spins.", "The band gap is indirect, from Γ to the zone-boundary point k = (0, 1, 0). The least direct gap lies at the zone-boundary point k = (0, 1, 0). Here k is in the reciprocal axes of the conventional cell."]}, "run_times": {"relaxation_and_ground_state": ["The learned potential PET-MAD, first guess at the structure, which DFT may not use (10 atoms): 10 s on 4 vCPUs (AMD EPYC).", "r²SCAN+rVV10 single point, 3 runs (10 atoms): from 30 s (24 k-points) to 2.3 min (36 k-points, spin-polarised) on 4 vCPUs (Intel Xeon), summing to 3.6 min.", "r²SCAN+rVV10 relaxation (10 atoms, 36 k-points, 5 steps): 2.2 min on 4 vCPUs (Intel Xeon).", "r²SCAN+rVV10 single point with band energies (10 atoms, 36 k-points, bands at 62 k-points): 26 s on 16 vCPUs (Intel Xeon).", "r²SCAN+rVV10 single point with band energies (10 atoms, 36 k-points, bands at 8 k-points): 31 s on 4 vCPUs (Intel Xeon).", "r²SCAN+rVV10+SOC single point with band energies (10 atoms, 24 k-points, bands at 12 k-points): 39 s on 16 vCPUs (Intel Xeon).", "Together these used 43 vCPU-minutes."]}}